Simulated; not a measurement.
{"formula": "Cs2AuBrF8", "space_group": "Immm", "property": "refractive index and optical absorption", "method": {"name": "r²SCAN by independent particles, moved to HSE06's gap, without excitons, local fields, phonons or spin–orbit coupling", "program": "dft", "known_error": "In our tests on 54 crystals with direct gaps over 1.2 eV, it missed the refractive index measured below the gap by 3% on average, while Abbe numbers were about a quarter too high, and absorption near the edge was often only half the measured."}, "notes": ["Local fields, which are strong in a molecule or a molecular ion, would lower the index most along its bonds, and can halve the birefringence. If p, d or f levels of Au form a band edge, spin–orbit coupling mixes them, which can brighten a weak or forbidden transition, though not one that parity forbids, and can shrink the spread between polarisations.", "If this gap lies between the filled and the empty d levels of Au, excitations within that shell can absorb light far below it.", "The onsets share the error of HSE06's gap. In our one test on a compound with trivalent Cu, Ag or Au, the mixed-valent AgO, HSE06's gap was a few tenths of an eV narrower than the measured one, though it often overstates other metals' gaps between d levels.", "Coordinates of k are in the reciprocal axes of the conventional cell.", "The remaining notes are on the crystal's structure and ground state.", "In our tests on compounds of Rh, Ir, Pd, Pt or Au with oxygen or a halogen, the gap in r²SCAN was typically 30 to 50% narrower than HSE06's, which may itself be too wide."], "caution": "Some of these results are doubtful; see the notes after them.", "values": {"refractive_index_at_long_wavelengths": 1.64, "electronic_permittivity": 2.68, "refractive_index_at_589_nm": 1.66, "refractive_index_at_589_nm_by_polarisation": {"along a": 1.47, "along b": 1.74, "along c": 1.75}, "birefringence_at_long_wavelengths": 0.257, "birefringence_at_589_nm": 0.277, "abbe_number": 42, "onset_of_direct_absorption_at_1_per_μm_eV": 6.09, "onset_above_band_gap_eV": 1.85, "onset_of_direct_absorption_at_10_per_μm_eV": 6.24, "direct_absorption_at_589_nm_per_μm": 0, "efficiency_of_an_ideal_solar_cell_0.5_μm_thick_by_direct_absorption_percent": 0.0}, "structure": {"cell": {"a": 5.413, "b": 6.723, "c": 12.59}, "sites": [["Cs", "4i", 0, 0, 0.2179], ["Au", "2b", 0, 0.5, 0.5], ["Br", "2d", 0.5, 0, 0.5], ["F", "4g", 0, 0.2155, 0], ["F", "4j", 0.5, 0, 0.3472], ["F", "8l", 0, 0.3021, 0.3886]], "relaxed_in": "r²SCAN", "starting_structure": "a calculated one, made by putting other elements into a structure from the Materials Project or the Crystallography Open Database and relaxing it with the learned potential PET-OMat"}, "ground_state": {"method": "r²SCAN", "program": "dft", "energy_above_hull_meV_per_atom": 0, "magnetic_order": "none"}, "notes_on_the_results": {"notes": ["Every transition is moved up by 1.51 eV, which makes the least direct gap 4.25 eV, as in HSE06. That is also its band gap.", "The transition across r²SCAN's least direct gap, at the zone-boundary point k = (0.5, 0, 0.5), is forbidden or nearly so: its Kane energy 2|p|²/m is under 0.01 eV. The first transition at that point whose mean Kane energy is 1 eV or more lies 3.03 eV higher.", "Direct absorption that is under 1 per μm, but can still matter in a thick piece, begins at the least direct gap of 4.25 eV.", "Some polarisation reaches 1 per μm at 5.71 eV, but from 5.76 to 6.02 eV none does, and only at 6.33 eV do they all. By axis, it is first reached at 6.33 eV along a, 6.03 eV along b and 5.71 eV along c. In between, the strongest absorption falls back to 0.61 per μm, at 5.82 eV.", "Up to 11 eV, the mean ε₂, smoothed by 0.1 eV, has peaks of 4.6 at 7.0 eV, 6.4 at 7.7 eV and 3.7 at 9.1 eV.", "Spin–orbit coupling, which is left out, widens the least direct gap by 0.08 eV, and may move the onsets by as much.", "A weaker band lies below the main absorption, and the onset at 1 per μm may be either's.", "In hindsight, the test on AgO probably shows no error of HSE06's."]}, "run_times": {"this_property": ["HSE06 single point with band energies (12 atoms, 48 k-points, bands at 4 k-points): 32 s on 16 vCPUs (Intel Xeon).", "r²SCAN single point with independent-particle optics (12 atoms, 75 k-points, 95 bands, k·p interpolation between the k-points): 65 s on 4 vCPUs (Intel Xeon).", "r²SCAN single point with independent-particle optics (12 atoms, 75 k-points, 1 k-point for the optics, 22 empty bands): 22 s on 4 vCPUs (Intel Xeon).", "Together these used 14 vCPU-minutes."]}}